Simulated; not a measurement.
{"material": "amorphous As₃₆S₃₃Se₃₁", "family": "infrared chalcogenide glasses", "design": {"base": "S", "second": "Se", "second_percent": 31, "third": "As", "third_percent": 36, "fourth": null, "fourth_percent": 0}, "nominal_atomic_percent": {"As": 36.0, "S": 33.0, "Se": 31.0}, "method": "One cell of this glass, which learned potentials quenched from the melt and DFT then relaxed. One cell's values scatter about the glass's. The melts were cooled under a load, which was chosen to bring six trial glasses near their measured densities. So fast a quench leaves more disorder than a real glass has, and the composition may really crystallise or unmix. VASP then calculated the cells in r²SCAN+rVV10 at one k-point, without spin. A cell counts as relaxed if no force is over 0.15 eV/Å. A learned potential proposes how the ions follow a strain or a field, and directions in which it slides are pinned. That can leave one cell's modulus a fifth too high. The moduli are Voigt's averages, an upper bound. Neighbours are counted within 0.4 Å of the sum of their covalent radii but not across four-membered rings, and their means are over the atoms. The mean bond length averages each kind of bond's median. The formation energy is from the elements' crystals and molecules, whose runs had their own cutoff and k-meshes, with no correction. The electrons' responses are plain r²SCAN's. The spectrum is of independent electrons on a finer mesh, with the empty bands raised by HSE06's shift. Tauc's line is fitted where α is 100,000 to 400,000 per cm. The index is at 1550 nm, from that spectrum alone. The index leaves out the defects' absorption, below the Tauc gap or under 0.25 eV in r²SCAN. A nearly gapless cell's index can be a fifth from the others'.", "check_against_measurements": {"summary": "Against measurements on chalcogenide films and glasses, this method's mean error, and its root-mean-square error in a change, were: density 3% low and 4% (32 cases, and 1 with no value); Young's modulus 14% low and 20% (32 cases); index 7% high and 11% (18 cases); dielectric constant κ 4% high and 24% (8 cases, and 2 with no value); Tauc gap 22% low and 29% (27 cases). Over amorphous materials of all sorts, they were 1% high and 2% for 50 bond lengths, and 1% high and 13% for 53 coordination numbers. Between like materials the Tauc gap did no better than predicting no change. There were too few cases to judge dielectric constant κ. No formation energy or thermal conductivity was compared.", "properties": {"density": {"bar": "met", "least_change_taken_as_resolved": "10%"}, "Young's modulus": {"bar": "missed, with an error in a change of 20%, against a bar of 13% and 44% for predicting no change", "least_change_taken_as_resolved": "22%"}, "refractive index": {"bar": "missed, with an error in a change of 11%, against a bar of 3.5% and 22% for predicting no change", "least_change_taken_as_resolved": "13%"}, "mean bond length": {"bar": "missed, with an error in a change of 2.7% among films, against a bar of 2% and 22% for predicting no change", "least_change_taken_as_resolved": "4%"}, "mean coordination number": {"bar": "missed, with an error in a change of 13% (15% among films), against a bar of 10% and 69% for predicting no change", "least_change_taken_as_resolved": "17%"}}, "failed": {"Tauc gap, between like materials": "an error in a change of 29%, against a bar of 9% and 24% for predicting no change"}}, "atoms_in_the_cell": {"As": 36, "S": 33, "Se": 31}, "density_g_per_cm3": 3.741, "youngs_modulus_gpa": 14.428, "mean_coordination": 2.34, "mean_bond_length_angstrom": 2.346, "formation_energy_ev_per_atom": -0.032, "refractive_index": 2.634, "tauc_gap_ev": 1.693, "bulk_modulus_gpa": 12.454, "shear_modulus_gpa": 5.52, "hse06_gap_between_levels_at_gamma_ev": 0.284, "failures": ["It gave no response to a field. Its gap in r²SCAN is under 0.25 eV, which is too narrow for a finite field."], "structure_from_the_learned_potential": {"cubic_cell_side_angstrom": 13.924, "positions_angstrom": {"As": [[8.489, 2.364, 7.619], [9.009, 6.661, 4.738], [9.058, 11.312, 9.905], [6.914, 12.169, 4.868], [3.893, 13.886, 12.594], [4.196, 8.029, 3.368], [13.56, 13.608, 6.916], [3.351, 6.735, 7.254], [1.137, 4.395, 5.417], [0.452, 9.877, 2.209], [6.179, 1.876, 10.538], [7.879, 7.441, 12.12], [3.593, 11.16, 2.799], [11.413, 7.083, 7.309], [13.099, 1.923, 4.096], [10.67, 0.497, 9.616], [6.428, 8.011, 8.193], [4.511, 0.874, 5.921], [2.869, 10.776, 13.004], [3.81, 3.573, 8.915], [3.022, 12.483, 8.284], [7.061, 9.461, 1.387], [12.795, 4.811, 11.025], [7.226, 4.771, 9.746], [7.219, 4.454, 2.029], [2.651, 8.437, 10.281], [6.317, 1.245, 1.813], [11.882, 12.626, 12.261], [0.183, 5.701, 2.34], [9.392, 11.811, 2.617], [3.97, 3.413, 3.025], [11.112, 9.248, 11.619], [12.029, 1.252, 0.98], [13.456, 7.583, 13.767], [0.972, 3.807, 13.177], [10.003, 3.219, 4.709]], "S": [[10.494, 1.921, 6.577], [0.559, 9.483, 10.596], [4.571, 12.057, 13.775], [7.173, 12.316, 2.562], [8.246, 2.452, 1.878], [13.631, 7.901, 9.652], [6.725, 0.454, 5.385], [13.301, 11.065, 4.981], [12.482, 10.804, 3.147], [3.782, 12.638, 6.132], [3.229, 4.208, 5.967], [12.507, 7.245, 1.876], [8.102, 6.559, 8.689], [10.447, 0.401, 11.888], [1.092, 5.139, 11.334], [0.392, 12.887, 4.894], [7.946, 9.229, 7.001], [5.651, 3.084, 7.836], [4.875, 2.825, 0.981], [7.683, 5.235, 12.029], [12.428, 4.962, 7.633], [9.279, 4.875, 6.111], [3.851, 9.316, 1.485], [1.18, 1.351, 7.048], [13.661, 9.858, 0.078], [9.195, 3.616, 9.406], [1.587, 11.848, 2.019], [12.377, 13.014, 0.53], [0.519, 5.034, 7.526], [6.868, 0.26, 13.751], [4.375, 3.109, 11.131], [9.709, 9.178, 9.811], [12.1, 3.967, 4.181]], "Se": [[13.141, 2.546, 10.246], [13.369, 8.447, 7.475], [10.123, 11.044, 12.858], [2.432, 0.856, 8.794], [11.188, 12.11, 9.106], [7.616, 11.21, 7.883], [7.507, 2.005, 12.584], [9.314, 11.966, 5.039], [6.01, 4.155, 4.127], [9.352, 5.551, 2.63], [4.295, 9.887, 11.262], [3.014, 9.69, 4.65], [5.512, 6.943, 6.215], [11.306, 7.492, 4.957], [1.026, 6.62, 4.383], [5.289, 13.554, 10.645], [0.283, 1.842, 1.932], [6.796, 7.295, 0.348], [0.416, 1.68, 12.073], [3.107, 9.133, 8.049], [3.474, 1.112, 3.713], [8.351, 0.308, 8.915], [0.695, 11.871, 8.167], [6.507, 8.722, 3.606], [1.657, 6.745, 0.701], [1.905, 12.683, 11.849], [12.573, 4.399, 13.423], [11.219, 0.674, 3.223], [4.204, 5.989, 9.376], [10.255, 7.335, 12.744], [9.358, 9.41, 2.152]]}}, "structure_relaxed_by_dft": {"cubic_cell_side_angstrom": 14.016, "positions_angstrom": {"As": [[8.481, 2.402, 7.795], [8.989, 6.625, 4.882], [9.223, 11.559, 9.912], [7.043, 12.242, 4.872], [3.837, 13.869, 12.642], [4.288, 8.152, 3.297], [13.802, 13.697, 6.847], [3.395, 6.728, 7.178], [1.174, 4.434, 5.44], [0.429, 9.928, 2.176], [6.185, 1.941, 10.674], [7.827, 7.639, 12.087], [3.626, 11.306, 2.705], [11.487, 7.031, 7.375], [13.235, 1.909, 4.204], [10.716, 0.705, 9.884], [6.439, 8.3, 8.12], [4.661, 0.817, 6.008], [2.877, 10.712, 12.93], [3.731, 3.661, 9.115], [3.115, 12.542, 8.353], [7.249, 9.511, 1.32], [12.983, 4.551, 11.09], [7.14, 5.044, 9.513], [7.275, 4.387, 2.111], [2.541, 8.425, 10.19], [6.258, 1.187, 1.853], [11.88, 12.678, 12.442], [0.217, 5.783, 2.42], [9.509, 11.894, 2.615], [4.011, 3.482, 3.144], [11.139, 9.31, 11.588], [11.987, 1.165, 1.143], [13.477, 7.631, 13.875], [1.105, 3.852, 13.344], [10.055, 3.239, 4.806]], "S": [[10.413, 1.904, 6.771], [0.477, 9.475, 10.621], [4.592, 11.994, 13.707], [7.284, 12.38, 2.56], [8.236, 2.338, 2.047], [13.617, 7.897, 9.705], [6.844, 0.454, 5.398], [13.639, 11.135, 4.998], [12.627, 10.816, 3.275], [3.944, 12.694, 6.202], [3.28, 4.29, 6.082], [12.54, 7.226, 1.894], [8.129, 6.842, 8.615], [10.479, 0.406, 12.141], [1.145, 5.079, 11.422], [0.564, 12.997, 4.823], [7.934, 9.545, 6.962], [5.532, 3.014, 7.994], [4.883, 2.87, 1.102], [7.108, 5.52, 11.775], [12.52, 4.914, 7.652], [9.378, 4.866, 6.273], [4.008, 9.451, 1.431], [1.394, 1.311, 7.041], [13.608, 9.898, 0.075], [9.069, 3.779, 9.54], [1.583, 11.887, 1.925], [12.448, 13.059, 0.602], [0.515, 4.966, 7.581], [6.798, 0.277, 13.837], [4.351, 3.184, 11.259], [9.819, 9.42, 9.724], [12.185, 3.935, 4.354]], "Se": [[13.538, 2.232, 10.458], [13.4, 8.443, 7.506], [10.101, 11.054, 12.914], [2.483, 0.817, 8.875], [11.352, 12.499, 9.178], [7.712, 11.517, 7.941], [7.372, 2.125, 12.787], [9.44, 12.033, 5.054], [6.066, 4.23, 4.218], [9.402, 5.437, 2.814], [4.28, 9.78, 11.194], [3.116, 9.821, 4.588], [5.553, 7.127, 6.179], [11.263, 7.535, 5.027], [1.056, 6.692, 4.484], [5.313, 13.711, 10.712], [0.178, 1.849, 1.954], [7.03, 7.306, 0.325], [0.742, 1.624, 12.371], [2.953, 9.137, 7.959], [3.531, 1.2, 3.871], [8.348, 0.423, 9.206], [0.798, 11.928, 8.124], [6.65, 8.735, 3.507], [1.606, 6.878, 0.751], [1.934, 12.62, 11.77], [12.743, 4.303, 13.491], [11.345, 0.595, 3.456], [4.315, 6.064, 9.34], [10.217, 7.283, 12.484], [9.531, 9.465, 2.192]]}}, "run_times": ["melt and quench on a learned NEP in LAMMPS, and an anneal on PET-MAD-S 1.6, 6 runs (100 atoms): 1,094 to 1,402 s each on 4 vCPUs (AMD EPYC).", "r²SCAN+rVV10 relaxation in VASP, 6 runs (100 atoms): 242 to 6,767 s each on 16 vCPUs (AMD EPYC, Intel Xeon).", "r²SCAN response to a field in VASP, with no result, 2 runs: 72 to 117 s each on 16 vCPUs (AMD EPYC).", "r²SCAN+rVV10 elastic constants in VASP, 6 runs (100 atoms): 753 to 1,141 s each on 16 vCPUs (AMD EPYC).", "HSE06 levels in VASP, 4 runs (100 atoms): 212 to 544 s each on 16 vCPUs (AMD EPYC).", "r²SCAN optical spectrum in VASP, 4 runs (100 atoms): 546 to 760 s each on 16 vCPUs (AMD EPYC, Intel Xeon).", "r²SCAN response to a field in VASP, 2 runs (100 atoms): 2,652 to 2,687 s each on 16 vCPUs (AMD EPYC).", "r²SCAN+rVV10 force constants in VASP, 2 runs (100 atoms): 648 to 940 s each on 16 vCPUs (AMD EPYC)."]}